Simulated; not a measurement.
{"formula": "Rb3K5H8", "space_group": "R-3m", "property": "phonon spectrum", "method": {"name": "harmonic phonons by finite displacements in r²SCAN", "program": "The DFT code for the forces and phonopy 4.13 for the interpolation, with our own scripts for the force constants and sums", "known_error": "In our tests of r²SCAN on insulators without moments, the highest optical frequency at Γ, without any longitudinal shift, was typically 1.3% from the measured one (91 crystals) and the entropy at 298 K 1.2% (62), with nine in ten within about 6 and 4%, but one soft polar mode was 30% too low."}, "notes": ["The force constants are from frozen waves at 4 distinct wavevectors, on a superlattice that is at least 16 Å across.", "The LO–TO splitting is from Born charges and ε∞ found by perturbation theory with r²SCAN.", "The optical frequencies at Γ are without the shift of the longitudinal modes.", "The sums over the modes are given whether or not the crystal survives to each temperature, and leave out anharmonicity and thermal expansion.", "An instability between the calculated wavevectors could be missed, as could a weak one to a uniform strain.", "The Debye temperature is that of a Debye spectrum with the same mean frequency, and can lie far from the usual one, which rests on the sound waves.", "The dispersion's lines are in the reciprocal axes of the conventional cell, and run from Γ up to the wave that doubles the primitive cell. A point with * is interpolated, which is least sure for the lowest branches, and can make a real mode imaginary. At ζ = 0 the longitudinal modes have their shift for that direction.", "Wavevectors q are in the reciprocal axes of the conventional cell.", "The remaining notes are on the crystal's structure and ground state.", "The gap in r²SCAN is typically 20 to 30% too narrow, by our tests."], "structure": {"cell": {"a": 8.19, "c": 20.078}, "sites": [["Rb", "9d", 0.5, 0, 0.5], ["K", "3a", 0, 0, 0], ["K", "3b", 0, 0, 0.5], ["K", "9e", 0.5, 0, 0], ["H", "6c", 0, 0, 0.2544], ["H", "18h", 0.1639, 0.8361, 0.5861]], "relaxed_in": "r²SCAN", "starting_structure": "a calculated one from the Alexandria database"}, "values": {"has_imaginary_modes": false, "highest_frequency_cm-1": 780, "optical_frequencies_at_gamma_cm-1": [54, 56, 56, 59, 59, 70, 70, 70, 71, 80, 80, 85, 85, 85, 110, 121, 121, 128, 134, 134, 138, 440, 440, 441, 442, 442, 512, 512, 515, 537, 537, 541, 541, 542, 545, 545, 545, 545, 639, 639, 642, 726, 773, 773, 774], "highest_longitudinal_frequency_at_gamma_cm-1": 780, "frequencies_at_zone_boundary_cm-1": {"q = (0, 0, 3/2)": [44, 44, 53, 60, 60, 60, 60, 67, 69, 69, 82, 82, 86, 87, 94, 98, 100, 102, 102, 108, 108, 128, 128, 129, 449, 449, 455, 455, 516, 516, 530, 530, 531, 545, 552, 553, 553, 580, 581, 581, 656, 666, 694, 694, 697, 697, 773, 776], "q = (0, 1/2, 1)": [45, 47, 50, 51, 62, 65, 67, 70, 73, 73, 76, 81, 95, 95, 99, 103, 104, 104, 105, 106, 109, 118, 118, 120, 436, 459, 463, 496, 513, 515, 534, 537, 540, 552, 558, 566, 566, 585, 588, 596, 597, 610, 680, 712, 732, 732, 735, 742], "q = (1/2, 0, 1/2)": [45, 47, 49, 50, 56, 68, 68, 68, 69, 70, 73, 74, 84, 95, 96, 99, 100, 101, 106, 113, 119, 119, 121, 128, 446, 448, 456, 458, 517, 524, 526, 527, 537, 544, 547, 563, 564, 566, 571, 584, 657, 661, 694, 698, 698, 699, 773, 774]}, "dispersion_cm-1": {"(ζ, 0, 0)": {"ζ = 0": [0, 0, 0, 54, 56, 56, 59, 59, 69, 70, 70, 71, 80, 80, 85, 85, 85, 110, 121, 121, 128, 134, 134, 138, 440, 441, 442, 442, 493, 512, 515, 537, 537, 541, 541, 542, 545, 545, 545, 545, 635, 639, 642, 726, 773, 773, 774, 778], "ζ = 3/4*": [41, 43, 54, 58, 60, 62, 63, 65, 67, 75, 78, 80, 80, 89, 90, 94, 100, 104, 108, 114, 116, 121, 126, 128, 443, 449, 461, 465, 516, 527, 528, 533, 538, 540, 543, 548, 556, 567, 574, 613, 615, 665, 677, 680, 715, 744, 758, 769], "ζ = 3/2": [45, 47, 50, 51, 62, 65, 67, 70, 73, 73, 76, 81, 95, 95, 99, 103, 104, 104, 105, 106, 109, 118, 118, 120, 436, 459, 463, 496, 513, 515, 534, 537, 540, 552, 558, 566, 566, 585, 588, 596, 597, 610, 680, 712, 732, 732, 735, 742]}, "(ζ, ζ, 0)": {"ζ = 0": [0, 0, 0, 54, 56, 56, 59, 59, 69, 70, 70, 71, 80, 80, 85, 85, 85, 110, 121, 121, 128, 134, 134, 138, 440, 441, 442, 442, 493, 512, 515, 537, 537, 541, 541, 542, 545, 545, 545, 545, 635, 639, 642, 726, 773, 773, 774, 778], "ζ = 1/3*": [51, 51, 52, 55, 57, 59, 68, 68, 73, 74, 80, 80, 82, 91, 95, 103, 104, 107, 109, 112, 112, 115, 115, 122, 441, 455, 459, 482, 520, 525, 528, 537, 539, 542, 543, 558, 563, 575, 582, 599, 644, 646, 678, 690, 706, 728, 749, 759], "ζ = 1/2": [45, 47, 50, 51, 62, 65, 67, 70, 73, 73, 76, 81, 95, 95, 99, 103, 104, 104, 105, 106, 109, 118, 118, 120, 436, 459, 463, 496, 513, 515, 534, 537, 540, 552, 558, 566, 566, 585, 588, 596, 597, 610, 680, 712, 732, 732, 735, 742]}, "(0, 0, ζ)": {"ζ = 0": [0, 0, 0, 54, 56, 56, 59, 59, 69, 70, 70, 71, 80, 80, 85, 85, 85, 111, 121, 121, 128, 134, 134, 138, 440, 440, 442, 442, 495, 512, 512, 537, 537, 541, 541, 542, 545, 545, 545, 545, 639, 639, 639, 726, 773, 773, 774, 780], "ζ = 3/4*": [28, 28, 43, 54, 59, 59, 62, 62, 67, 67, 77, 79, 81, 81, 85, 90, 90, 106, 117, 117, 120, 131, 131, 134, 444, 444, 450, 450, 514, 514, 527, 533, 534, 534, 547, 547, 550, 551, 568, 568, 639, 646, 646, 709, 752, 752, 773, 778], "ζ = 3/2": [44, 44, 53, 60, 60, 60, 60, 67, 69, 69, 82, 82, 86, 87, 94, 98, 100, 102, 102, 108, 108, 128, 128, 129, 449, 449, 455, 455, 516, 516, 530, 530, 531, 545, 552, 553, 553, 580, 581, 581, 656, 666, 694, 694, 697, 697, 773, 776]}}, "density_of_states": {"bin_width_cm-1": 40, "percent_of_modes": [2, 22, 21, 5, 0, 0, 0, 0, 0, 0, 0, 7, 3, 15, 7, 2, 4, 4, 4, 3]}, "mean_frequency_cm-1": 334, "mean_frequency_by_element_cm-1": {"Rb": 66, "K": 98, "H": 582}, "debye_temperature_of_the_mean_frequency_K": 641, "widest_gap_cm-1": 298, "branch_groups": [{"branches": 24, "range_cm-1": [0, 138], "kinetic_energy_percent": {"K": 62, "Rb": 37}}, {"branches": 24, "range_cm-1": [436, 780], "kinetic_energy_percent": {"H": 100}}], "zero_point_energy_meV_per_atom": 62.1, "vibrational_free_energy_meV_per_atom": {"50 K": 61, "100 K": 57, "200 K": 40, "298 K": 15, "600 K": -97, "1000 K": -301}, "vibrational_entropy_J_per_K_mol_atoms": {"50 K": 4.9, "100 K": 11.6, "200 K": 20.8, "298 K": 27.7, "600 K": 42.6, "1000 K": 54.7}, "isochoric_heat_capacity_J_per_K_mol_atoms": {"50 K": 7.8, "100 K": 11.3, "200 K": 15.6, "298 K": 19.0, "600 K": 23.0, "1000 K": 24.2}, "isochoric_specific_heat_at_298_K_J_per_g_K": 0.662, "mean_on_site_force_constant_N_per_m": {"Rb": 28, "K": 25, "H": 21}, "rms_displacement_along_one_axis_at_298_K_Å": {"Rb": 0.165, "K": 0.166, "H": 0.209}, "rms_displacement_along_one_axis_at_0_K_Å": {"Rb": 0.058, "K": 0.07, "H": 0.174}, "rms_displacement_by_axis_at_298_K_Å": {"Rb": {"c": 0.166, "perpendicular to c": 0.165}, "K": {"c": 0.166, "perpendicular to c": 0.167}, "H": {"c": 0.208, "perpendicular to c": 0.209}}}, "ground_state": {"method": "r²SCAN", "program": "dft", "energy_above_hull_meV_per_atom": 5, "magnetic_order": "none"}, "notes_on_the_results": {"notes": ["The zone's boundary is listed only where a wave doubles the cell. The softest mode there has 93% of its kinetic energy on Rb, and moves the atoms mostly perpendicular to c. Rb moves furthest."]}, "run_times": {"this_property": ["r²SCAN single point (16 atoms, 4×4×4 k-mesh): 20 s on 4 vCPUs (Intel Xeon).", "r²SCAN single point, 53 runs: from 5 s (16 atoms, 4×4×4 k-mesh) to 22 s (32 atoms, 32 k-points) on 16 vCPUs, summing to 10 min.", "r²SCAN DFPT permittivity and Born charges with their ground state (16 atoms, 3×3×3 k-mesh, further k-points of its own for the field's response): 12 s on 16 vCPUs (Intel Xeon).", "phonopy, phonon spectrum and thermal properties from given force constants (16 atoms): 3 s on 4 vCPUs (AMD EPYC).", "phonopy, phonon density of states from given force constants (16 atoms): 2 s on 4 vCPUs (AMD EPYC).", "phonopy, phonon dispersion from given force constants (16 atoms): 1 s on 4 vCPUs (AMD EPYC).", "Together these used 2.8 vCPU-hours."]}}